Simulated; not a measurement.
{"formula": "HfTiO4", "space_group": "P2/c", "property": "Raman spectrum", "method": {"name": "harmonic modes at Γ, from force constants, Born charges and Raman tensors by perturbation theory in r²SCAN, with Placzek's formula for a powder's areas at 532 nm and 300 K, off resonance", "program": "The DFT code, with our own scripts for the modes, their symmetries and their areas", "known_error": "In our tests on 40 insulators, half of 110 measured Raman lines were met within 1.4%, and nine in ten within 7%; the line of largest area was the one that is measured strongest in 8 of 10 crystals (whose spectra we took from memory), and no efficiency was set against a measured one."}, "notes": ["Strongest means of largest area. Widths aren't calculated, and a narrow line may stand taller.", "Only a few kinds of bond are examined in naming a mode's motion, so it may also stretch others.", "The values leave out spin–orbit coupling.", "The remaining notes are on the crystal's structure and ground state.", "In a wide-gap oxide of Ti, V, Nb, Ta, Mo or W, the gap in r²SCAN is typically 0 to 15% below the measured edge of absorption, by our tests."], "caution": "Some of these results are doubtful; see the notes after them.", "values": {"lines_allowed_by_symmetry": 18, "strongest_line_cm-1": 188, "strongest_line_percent_of_area": 18, "strongest_line_efficiency_1e-9_per_cm_per_sr": 290, "total_efficiency_1e-9_per_cm_per_sr": 1600, "lines": [{"frequency_cm-1": 107, "symmetry": "Bg", "area_percent_of_strongest": "<1", "kinetic_energy_and_motion": "Hf 91%"}, {"frequency_cm-1": 130, "symmetry": "Ag", "area_percent_of_strongest": 19, "kinetic_energy_and_motion": "Hf 75%"}, {"frequency_cm-1": 135, "symmetry": "Bg", "area_percent_of_strongest": 6, "kinetic_energy_and_motion": "Hf 92%"}, {"frequency_cm-1": 188, "symmetry": "Ag", "area_percent_of_strongest": 100, "kinetic_energy_and_motion": "O 88%"}, {"frequency_cm-1": 231, "symmetry": "Bg", "area_percent_of_strongest": 11, "kinetic_energy_and_motion": "O 53%, Ti 47%"}, {"frequency_cm-1": 260, "symmetry": "Bg", "area_percent_of_strongest": 21, "kinetic_energy_and_motion": "Ti 60%, O 37%"}, {"frequency_cm-1": 268, "symmetry": "Ag", "area_percent_of_strongest": 57, "kinetic_energy_and_motion": "O 85%"}, {"frequency_cm-1": 360, "symmetry": "Ag", "area_percent_of_strongest": 43, "kinetic_energy_and_motion": "Ti 59%, O 36%"}, {"frequency_cm-1": 398, "symmetry": "Bg", "area_percent_of_strongest": 12, "kinetic_energy_and_motion": "O 94%"}, {"frequency_cm-1": 414, "symmetry": "Bg", "area_percent_of_strongest": 18, "kinetic_energy_and_motion": "Ti 59%, O 29%"}, {"frequency_cm-1": 423, "symmetry": "Ag", "area_percent_of_strongest": 59, "kinetic_energy_and_motion": "O 95%; stretches Ti–O"}, {"frequency_cm-1": 475, "symmetry": "Bg", "area_percent_of_strongest": 12, "kinetic_energy_and_motion": "O 98%"}, {"frequency_cm-1": 522, "symmetry": "Bg", "area_percent_of_strongest": 9, "kinetic_energy_and_motion": "O 97%"}, {"frequency_cm-1": 529, "symmetry": "Ag", "area_percent_of_strongest": 26, "kinetic_energy_and_motion": "O 99%"}, {"frequency_cm-1": 662, "symmetry": "Ag", "area_percent_of_strongest": 6, "kinetic_energy_and_motion": "O 92%; stretches Ti–O"}, {"frequency_cm-1": 674, "symmetry": "Bg", "area_percent_of_strongest": 17, "kinetic_energy_and_motion": "O 91%; stretches Ti–O"}, {"frequency_cm-1": 690, "symmetry": "Bg", "area_percent_of_strongest": 32, "kinetic_energy_and_motion": "O 95%; stretches Ti–O"}, {"frequency_cm-1": 792, "symmetry": "Ag", "area_percent_of_strongest": 100, "kinetic_energy_and_motion": "O 95%; stretches Ti–O"}], "optical_modes_by_where_symmetry_allows_them": {"Raman": "8Ag + 10Bg", "infrared": "7Au + 8Bu"}, "mean_electronic_permittivity": 5.46}, "structure": {"cell": {"a": 4.884, "b": 5.163, "c": 5.021, "beta": 97}, "sites": [["Hf", "2e", 0, 0.2369, 0.25], ["Ti", "2f", 0.5, 0.6971, 0.25], ["O", "4g", 0.2377, 0.0764, 0.5902], ["O", "4g", 0.2544, 0.4355, 0.9944]], "relaxed_in": "r²SCAN", "starting_structure": "a calculated one from the Alexandria database"}, "ground_state": {"method": "r²SCAN", "program": "dft", "energy_above_hull_meV_per_atom": 17, "magnetic_order": "none"}, "notes_on_the_results": {"notes": ["The line at 792 cm⁻¹ is 100% as strong as the strongest, so a small error could make them change places.", "In the vibration at 188 cm⁻¹, with the largest move of an atom taken as 0.1 Å, the first-order changes of length include −0.02 to +0.03 Å for Ti–O (1.84 to 2.13 Å long, and changing most at 2.13) and −0.08 to +0.07 Å for Hf–O (2.11 to 2.35 Å long, and changing most at 2.35).", "A separate calculation of its harmonic spectrum, by frozen waves, found no imaginary mode at its own wavevectors."]}, "run_times": {"this_property": ["r²SCAN DFPT Γ-point phonons, permittivity and Born charges with their ground state (12 atoms, 90 k-points, further k-points of its own for the field's response): 23 s on 16 vCPUs (AMD EPYC).", "r²SCAN DFPT Raman tensors and χ⁽²⁾ with their ground state (12 atoms, 36 k-points, 4×4×4 k-mesh for the density and further k-points of its own for the field's response): 30 s on 16 vCPUs (AMD EPYC).", "Together these used 14 vCPU-minutes."]}}